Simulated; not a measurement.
{"formula": "CaNi4In2", "space_group": "I4/mcm", "property": "orbital make-up of the electronic states", "method": {"name": "r²SCAN, with Löwdin's projections of the states", "program": "our DFT code", "known_error": "In our tests on 61 crystals, our DFT code and VASP agreed within 0.05 eV on a centre and 1 point on a share nine times in ten, but another choice of orbitals often changes a share by 10 to 60% of itself, and typically moves a centre by 0.1 eV, or by 0.3 for an early metal's d and 0.7 for a metal's p."}, "notes": ["Our DFT code projects the states on free atoms' orbitals, made orthogonal by Löwdin's method, and our own script averages over energy, so counts and shares are approximate.", "A shell's centre is the mean energy of the middle 80% of its filled states, over all its element's atoms, and its marks are the means around their 10% and 90% points. Its count includes its share of the bonds, so a formally empty shell has one too.", "Energies are from the Fermi level, and states are counted down to −12 eV, or −17 for In 5s and In 5p. A shell may have gaps between its marks, so its centre is a mean and needn't be a level. Weight in a distant band can pull a mark far out, and the centre too.", "Densities of states are of both spins, and are converged to about 5%, except beside narrow peaks and in dips. Those at the Fermi level are averaged over about 0.1 eV, so beside a steep edge they take in its tail.", "The rest of the states lies in shells that aren't named, such as most elements' outer s, or in no orbital, as between the atoms. Most metals' empty p shells aren't projected on, so their neighbours' counts and shares take in part of that weight.", "The empty d shell of Ca is projected on for the shares, and not for the counts.", "The d shell of Ca is wide enough to take in part of the neighbours' states, so its weight at the Fermi level can be too high.", "These states are calculated without spin–orbit coupling, which would split In 5p."], "values": {"filled_shells": {"Ni 3d": {"electrons_per_atom": 9.0, "centre_eV": -1.58, "lower_mark_eV": -2.8, "upper_mark_eV": -0.5}, "In 5s": {"electrons_per_atom": 1.3, "centre_eV": -6.24, "lower_mark_eV": -8.3, "upper_mark_eV": -2.9}, "In 5p": {"electrons_per_atom": 2.6, "centre_eV": -3.03, "lower_mark_eV": -5.8, "upper_mark_eV": -0.8}}, "states_at_the_fermi_level_per_eV_per_atom": 0.7, "mean_states_per_eV_per_atom_in_ranges_from_the_fermi_level": {"−1.5 to 0 eV": 1.72, "−0.3 to 0 eV": 0.77, "0 to 0.3 eV": 0.56, "0 to 1.5 eV": 0.47}, "shares_at_the_fermi_level_percent": {"Ni 3d": 63, "In 5p": 21, "Ca 3d": 4, "In 5s": 2, "the rest": 9}, "states_at_the_fermi_level_per_eV_per_atom_of_its_element": {"Ca 3d": 0.22, "Ni 3d": 0.77, "In 5s": 0.058, "In 5p": 0.53}}, "structure": {"cell": {"a": 7.626, "c": 7.894}, "sites": [["Ca", "4a", 0, 0, 0.25], ["Ni", "16l", 0.1354, 0.6354, 0.1671], ["In", "8h", 0.3379, 0.8379, 0]], "relaxed_in": "r²SCAN", "starting_structure": "a calculated one, made by putting other elements into a structure from the Materials Project or the Crystallography Open Database and relaxing it with the learned potential PET-OMat"}, "ground_state": {"method": "r²SCAN", "program": "our DFT code", "energy_above_hull_meV_per_atom": 51, "magnetic_order": "none"}, "notes_on_the_results": {"notes": ["Within 1.5 eV of the Fermi level the density of states, per eV and atom and averaged over about 0.1 eV, is highest (3.10) at −0.75 eV. It stays above half of that from −1.03 to −0.43 eV. Within 1.5 eV of the Fermi level it is lowest (0.39) at the upper end of that range."]}, "run_times": {"this_property": ["Our DFT code, r²SCAN single point with density of states, 2 runs (14 atoms, 7×7×7 k-mesh, 12×12×12 k-mesh for the density of states): 25 to 26 s each on 16 vCPUs (AMD EPYC).", "Of these, the runs added for the analysis of the shells (methods run: r²SCAN) used 6.7 vCPU-minutes.", "Of these, the runs added for the analysis of the Fermi level (methods run: r²SCAN) used 6.9 vCPU-minutes.", "A calculation may also rest on runs that weren't added for it."]}}